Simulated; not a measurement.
{"formula": "Li2PbCl4", "space_group": "I-42d", "property": "refractive index and optical absorption", "method": {"name": "r²SCAN by independent particles, moved to HSE06's gap, without excitons, local fields, phonons or spin–orbit coupling", "program": "dft", "known_error": "In our tests on 54 crystals with direct gaps over 1.2 eV, it missed the refractive index measured below the gap by 3% on average, while Abbe numbers were about a quarter too high, and absorption near the edge was often only half the measured."}, "notes": ["If p, d or f levels of Pb form a band edge, spin–orbit coupling mixes them, which can brighten a weak or forbidden transition, though not one that parity forbids.", "The onsets share the error of HSE06's gap. In our tests on ten halides of Tl or Pb, HSE06 without spin–orbit coupling missed the measured gap by 0.3 eV on average, either way.", "In our tests on five halides of Tl or Pb, HSE06's gap with the coupling was 0.4 to 1.0 eV narrower than the measured one.", "The remaining notes are on the crystal's structure and ground state.", "Without spin–orbit coupling, the gap in r²SCAN of a halide of Tl or Pb is typically about 10% too narrow.", "With spin–orbit coupling a gap in r²SCAN is usually too narrow, so it needn't be nearer the real one than the gap without."], "caution": "Some of these results are doubtful; see the notes after them.", "structure": {"cell": {"a": 9.168, "c": 7.803}, "sites": [["Li", "8d", 0.4342, 0.25, 0.125], ["Pb", "4a", 0, 0, 0], ["Cl", "16e", 0.0274, 0.6954, 0.9098]], "relaxed_in": "r²SCAN", "starting_structure": "a calculated one from the Alexandria database"}, "values": {"refractive_index_at_long_wavelengths": 1.87, "electronic_permittivity": 3.49, "refractive_index_at_589_nm": 1.92, "refractive_index_at_589_nm_by_polarisation": {"across c": 1.93, "along c": 1.88}, "birefringence_at_long_wavelengths": 0.044, "birefringence_at_589_nm": 0.049, "abbe_number": 26, "onset_of_direct_absorption_at_1_per_μm_eV": 4.91, "onset_above_band_gap_eV": 0.62, "onset_of_direct_absorption_at_10_per_μm_eV": 5.11, "direct_absorption_at_589_nm_per_μm": 0, "efficiency_of_an_ideal_solar_cell_0.5_μm_thick_by_direct_absorption_percent": 0.0}, "ground_state": {"method": "r²SCAN", "program": "dft", "energy_above_hull_meV_per_atom": 38, "magnetic_order": "none"}, "notes_on_the_results": {"notes": ["Every transition is moved up by 0.63 eV, which makes the least direct gap 4.91 eV, as in HSE06. The band gap in HSE06 is 4.29 eV, and without phonons nothing is absorbed between the two.", "The transition across r²SCAN's least direct gap, at Γ, is forbidden or nearly so: its Kane energy 2|p|²/m is under 0.01 eV. The first transition at that point whose mean Kane energy is 1 eV or more lies 0.48 eV higher.", "The polarisations' onsets lie close together: their spread, from where one reaches 1 per μm to where all do, is 0.02 eV.", "Up to 12 eV, the mean ε₂, smoothed by 0.1 eV, has peaks of 7.3 at 6.4 eV and 4.8 at 11.2 eV.", "Spin–orbit coupling, which is left out, narrows the least direct gap by 0.63 eV, and may move the onsets by as much."]}, "run_times": {"this_property": ["HSE06 single point with band energies (14 atoms, 3×3×3 k-mesh, bands at 6 k-points): 23 s on 16 vCPUs (Intel Xeon).", "r²SCAN single point with independent-particle optics (14 atoms, 45 k-points, 109 bands, k·p interpolation between the k-points): 44 s on 4 vCPUs (Intel Xeon).", "r²SCAN single point with independent-particle optics (14 atoms, 45 k-points, 1 k-point for the optics, 32 empty bands): 16 s on 4 vCPUs (Intel Xeon).", "Together these used 10 vCPU-minutes."]}}